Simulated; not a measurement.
{"formula": "NbV2B4", "space_group": "Immm", "property": "surface energy and work function", "of": {"face": "(0 1 1)", "termination": "half a plane of Nb, with V at 0.58 Å beneath it as cut"}, "method": {"name": "r²SCAN on a slab", "program": "dft", "known_error": "In our r²SCAN tests, work functions were 0.2 eV too low on average and up to 0.7 (37 faces of 16 crystals), and five elements' mean surface energies within 21% of measurement; compounds' are untested."}, "notes": ["The surface stress is rough: in our test on one face of a metal, it went from 0.8 to 1.9 N/m with the mesh and the thickness.", "The cut leaves half of one plane on each side, and a face that ends in a whole plane can have very different values.", "The cut breaks 28.8 Nb–B (2.38 to 2.45 Å), 28.8 V–B (2.24 to 2.28 Å), 19.2 V–V (2.74 to 3.15 Å), 9.6 Nb–V (2.94 Å) and 4.8 Nb–Nb (3.15 Å) bonds per nm², for the two new faces together.", "The slab is bare and stoichiometric. A learned potential (PET-OMat) chose its cut and starting positions, from which r²SCAN relaxed it. A reconstruction may have been missed, and no other thickness was tried."], "values": {"surface_energy_J_per_m2": 4.05, "work_function_eV": 3.8, "tensile_surface_stress_averaged_over_directions_N_per_m": 2.3, "outer_atoms_move_out_from_slab_middle_A": {"Nb": -0.09}}, "structure": {"cell": {"a": 3.033, "b": 3.148, "c": 13.382}, "sites": [["Nb", "2a", 0, 0, 0], ["V", "4j", 0.5, 0, 0.1883], ["B", "4i", 0, 0, 0.4304], ["B", "4j", 0.5, 0, 0.3592]], "relaxed_in": "r²SCAN", "starting_structure": "a calculated one from the Alexandria database", "slab": {"atoms": 56, "thickness_A": 12.3, "surface_cell": {"a": 3.03, "b": 13.75, "gamma": 90.0}}}, "ground_state": {"method": "r²SCAN", "program": "dft", "energy_above_hull_meV_per_atom": 13, "magnetic_order": "none"}, "notes_on_the_results": {"notes": ["Another cut of this face gives 3.83 J/m²."]}, "run_times": {"this_property": ["The learned potential PET-OMat, first guess at the structure, which DFT may not use (7 atoms): 9 s on 4 vCPUs (Intel Xeon).", "The learned potential PET-OMat, screening and relaxations of candidate slabs, 3 runs (at most 112 atoms): from 32 s (1 face) to 2.3 min (14 faces) on 16 vCPUs, summing to 3.8 min.", "r²SCAN relaxation in a fixed cell (35 atoms, 54 k-points, cell with vacuum, 5 steps): 4 s on one H100 GPU.", "r²SCAN relaxation in a fixed cell, 3 runs (cell with vacuum): from 12 s (14 atoms, 144 k-points, 5 steps) to 64 s (56 atoms, 36 k-points, 6 steps) on 16 vCPUs (Intel Xeon), summing to 2.0 min.", "r²SCAN single point, 3 runs: from 45 s (7 atoms, 3,240 k-points) to 1.8 min (35 atoms, 104 k-points, cell with vacuum) on 4 vCPUs (Intel Xeon 6975P-C), summing to 3.7 min.", "r²SCAN single point, 5 runs: from 22 s (7 atoms, 3,168 k-points) to 71 s (56 atoms, 72 k-points, cell with vacuum) on 16 vCPUs (Intel Xeon), summing to 3.2 min.", "Together these used 2.7 vCPU-hours and 4 s of an H100.", "These runs were for 4 cuts of its faces together."]}}